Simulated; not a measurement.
{"formula": "MnTiF6·6H2O", "space_group": "R-3", "property": "band gap and magnetic moments under pressure", "method": {"name": "r²SCAN+U+rVV10 (U = 1.7 eV on Mn and 1.4 eV on Ti), from cells of slightly less and more volume with the shape and atoms relaxed, at 0 K", "program": "dft", "known_error": "In our tests of r²SCAN on nine mostly stiff crystals without moments, the gap's dE/d ln V was on average 1.0 eV from the measured one and its dE/dP 7 meV per GPa, though a soft crystal's error per GPa can be many times that, and those tests say nothing of a magnet's slopes."}, "notes": ["Its molecules, chains or layers are only weakly bound to one another, so the modulus, and any slope per GPa, is rough.", "The remaining notes are on the crystal's structure and ground state.", "In our tests on oxides of divalent Mn or Ni, the gap in r²SCAN with a U was mostly too narrow, by up to 1.8 eV.", "r²SCAN+U+rVV10 can choose the wrong magnetic order, or give one to a crystal that really has none."], "caution": "Some of these results are doubtful; see the notes after them.", "values": {"gap_slope_with_pressure_meV_per_GPa": null, "gap_slope_with_log_volume_eV": null, "least_direct_gap_slope_with_log_volume_eV": null, "log_moment_slope_with_log_volume": 0.0, "hydrostatic_bulk_modulus_GPa": 7.8}, "structure": {"cell": {"a": 9.576, "c": 9.806}, "sites": [["Mn", "3a", 0, 0, 0], ["Ti", "3b", 0, 0, 0.5], ["O", "18f", -0.0007, 0.1855, 0.1259], ["H", "18f", -0.0356, 0.1658, 0.2205], ["H", "18f", 0.0376, 0.4587, 0.7835], ["F", "18f", 0.0942, 0.9091, 0.6097]], "relaxed_in": "r²SCAN+U+rVV10 (U = 1.7 eV on Mn and 1.4 eV on Ti)", "starting_structure": "a measured one from the Crystallography Open Database"}, "ground_state": {"method": "r²SCAN+U+rVV10", "program": "dft", "energy_above_hull_meV_per_atom": 0, "band_gap_eV": 2.01, "magnetic_order": "ferromagnetic", "kind_of_order_is_decided_in_this_method": false}, "notes_on_the_results": {"notes": ["With 2% less and more volume (steps of 0.02 in ln V), and the shape and atoms relaxed, in the same magnetic order, the pressure changes by +0.15 and −0.16 GPa, which is a bulk modulus of 7.8 GPa. Each 1% of volume changes a by 0.34% and c by 0.33%.", "The r²SCAN+U+rVV10 gap changes by +4 meV when squeezed and by +6 meV when stretched. Those make no single slope. The squeezed side alone gives a dE/d ln V of −0.20 eV and the stretched side 0.32, and neither counts as a result.", "The least direct gap changes by +4 meV when squeezed and by +7 meV when stretched. Those make no single slope. The squeezed side alone gives a dE/d ln V of −0.19 eV and the stretched side 0.33, and neither counts as a result.", "The integral of the spin density's size, which is 0.19 μB per atom, changes by 0.00% when squeezed and by 0.00% when stretched, so d ln m/d ln V is 0.00. The net moment doesn't change.", "The remaining notes are on the crystal's structure and ground state.", "The crystal's relaxation moved far from the starting structure.", "Its volume ends 5% smaller than in the measured structure from which it began. The calculation leaves out thermal and zero-point expansion.", "The magnetic order is undecided, since the lowest states are too close to rank with confidence."]}, "run_times": {"this_property": ["r²SCAN+U+rVV10 relaxation in a fixed cell, 5 runs (26 atoms, 160 k-points, spin-polarised): from 14 s (1 step) to 53 s (5 steps) on 16 vCPUs, summing to 2.6 min.", "r²SCAN+U+rVV10 single point with band energies, 3 runs (26 atoms, 160 k-points, bands at 40 k-points, spin-polarised): 8 to 19 s each on 16 vCPUs, summing to 40 s.", "Together these used 53 vCPU-minutes."]}}